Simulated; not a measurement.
{"material": "amorphous Hf₀.₈La₀.₂O₁.₉ on Si₃Ge", "family": "amorphous insulators on silicon, germanium and other cubic channels", "design": {"channel": "Si3Ge", "host": "Hf", "guest": "La", "share": 0.2, "nitrogen": 0}, "what": "one periodic stack of amorphous Hf₀.₈La₀.₂O₁.₉ and Si₃Ge(001), with two interfaces", "formula": "Hf32La8Ge24O92Si64", "method": "A stack is periodic, with two abrupt interfaces on Si₃Ge(001), and has no native oxide, interlayer, hydrogen or fixed charge. The insulator has just enough extra anions to take the electrons of the faces' cut bonds. The channel is an unstrained, ordered cell of eight atoms, and not a random alloy. The insulator was melted and quenched between the faces by the learned potential PET-MAD, with every mass set to 25 u, under restraints that keep the channel whole, its back bonds free of anions, the anions apart and the film unpolarised. Then r²SCAN relaxed it for up to about eight steps at one k-point, with the channel's inner planes held, and lined up the two sides by the potentials at their atoms. The insulator's edges are medians over 6 cells of the glass alone, which PET-MAD quenched and r²SCAN relaxed. They are from PBE0 with 1/ε∞ of exact exchange, in one snapshot of PET-MAD's zero-point and 300 K vibrations. The channel's edges are HSE06's at r²SCAN's lattice, with the valence edge raised as spin–orbit coupling raises r²SCAN's. The code is our DFT code, but for the channel's lattice and spin–orbit shift and the glass's ε∞, which are VASP's.", "check_against_measurements": {"summary": "This method failed its check, against internal photoemission from one group on 12 channels and photoemission from seven groups on silicon. Between channels, a change in the insulator's conduction edge over the channel's valence edge was 0.68 eV off (root mean square), where 0.5 was allowed and predicting no change gives 0.70. A change of insulator was 0.69 eV off for electrons, against 0.64, and 0.87 for holes, against 0.92. Without silica, both were about twice as far off as predicting no change. Against internal photoemission, the conduction edges of insulators other than silica lay 0.5 eV too low on silicon, on average, and 0.5 eV too high on germanium. Barriers for holes were 0.7 eV too high on average, and Al₂O₃'s and HfO₂'s on silicon 0.9 to 2.3 eV too high. Nine of the alloy channels weren't compared, SiGe among them. The channel's gap, which the barrier for electrons subtracts, is unchecked, as are the density, the permittivity and the bonds.", "properties": {}}, "caveats": ["The potential feels no long-range field, and it sets where the ions near the interface end up, and so the interface's dipole. Melting eight pairs again in r²SCAN moved their mean barriers by up to 0.7 eV, and the standard errors leave that out.", "A stack has a gap if r²SCAN gives it over 0.3 eV at its one k-point. The others are averaged in, and the mean is unsound if they are the majority.", "By our own rule, a cell is partly crystallised if its cations' strongest Bragg peak is over half a perfect crystal's. Glassy ones have 0.15 to 0.4 of it, and some lie between.", "The hybrid's gaps of these glasses can miss those of real films by about 2 eV either way. Silica's is 9.9 eV against a measured 8.9 (Afanas'ev and Stesmans, 2000)."], "against_photoemission": "This very pair wasn't compared. In the check's HfO₂ on Si, the insulator's conduction edge over the channel's valence edge is 0.65 eV below the median of 3 series of measurements (whose values span 0.1 eV), and the barrier for holes is 1.12 eV above the median of 6 series of measurements (whose values span 0.6 eV). In the check's Hf₀.₉Si₀.₁O₂ on Si, the insulator's conduction edge over the channel's valence edge is 0.25 eV below one group's measured value, and the barrier for holes is 0.63 eV above one group's measured value. This design may miss by another amount.", "this_stack": {"electron_barrier_ev": 1.833, "hole_barrier_ev": 3.474, "r2scan_gap_at_one_k_point_ev": 0.064}, "mean_of_all_stacks": {"electron_barrier_ev": 1.893, "hole_barrier_ev": 3.417, "percent_with_a_gap": 90.0}, "partly_crystallised": false, "strongest_bragg_peak_of_the_cations": 0.271, "mean_atom_of_the_channel_faces": {"bonds_to_insulator_anions": 1.938, "bonds_to_insulator_cations": 0.0, "bonds_along_the_face": 0.125, "share_with_under_four_bonds": 0.0}, "largest_force_left_ev_angstrom": 1.277, "quench_ps": 13.8, "structure_from_learned_potential": {"lattice_angstrom": [[10.99, 0.0, 0.0], [0.0, 10.99, 0.0], [0.0, 0.0, 30.786]], "sites_fractional": [["Si", 0.0119, 0.0173, 0.4493], ["Si", 0.2199, 0.2159, 0.449], ["Si", 0.0094, 0.5251, 0.4508], ["Si", 0.2281, 0.7209, 0.4511], ["Si", 0.5186, 0.0245, 0.4525], ["Si", 0.7255, 0.2295, 0.4398], ["Si", 0.515, 0.5258, 0.4517], ["Si", 0.7353, 0.7283, 0.4483], ["Ge", 0.1144, 0.3693, 0.4076], ["Si", 0.3709, 0.1207, 0.4052], ["Ge", 0.1213, 0.8697, 0.4066], ["Si", 0.374, 0.6259, 0.405], ["Ge", 0.6124, 0.3785, 0.403], ["Si", 0.8782, 0.1248, 0.4016], ["Ge", 0.6183, 0.8723, 0.4071], ["Si", 0.8754, 0.6265, 0.4024], ["Si", 0.9981, 0.2507, 0.3573], ["Ge", 0.2493, 0.9947, 0.3588], ["Si", 0.9984, 0.7507, 0.3579], ["Ge", 0.2479, 0.4953, 0.36], ["Si", 0.4917, 0.2474, 0.3581], ["Ge", 0.7486, 0.9959, 0.3586], ["Si", 0.4968, 0.7493, 0.3589], ["Ge", 0.749, 0.4993, 0.3577], ["Si", 0.1236, 0.1264, 0.3124], ["Si", 0.3764, 0.3736, 0.3124], ["Si", 0.1236, 0.6264, 0.3124], ["Si", 0.3764, 0.8736, 0.3124], ["Si", 0.6236, 0.1264, 0.3124], ["Si", 0.8764, 0.3736, 0.3124], ["Si", 0.6236, 0.6264, 0.3124], ["Si", 0.8764, 0.8736, 0.3124], ["Si", 0.9986, 0.0014, 0.2687], ["Si", 0.2514, 0.2486, 0.2687], ["Si", 0.9986, 0.5014, 0.2687], ["Si", 0.2514, 0.7486, 0.2687], ["Si", 0.4986, 0.0014, 0.2687], ["Si", 0.7514, 0.2486, 0.2687], ["Si", 0.4986, 0.5014, 0.2687], ["Si", 0.7514, 0.7486, 0.2687], ["Ge", 0.1236, 0.3736, 0.2241], ["Si", 0.3764, 0.1264, 0.2241], ["Ge", 0.1236, 0.8736, 0.2241], ["Si", 0.3764, 0.6264, 0.2241], ["Ge", 0.6236, 0.3736, 0.2241], ["Si", 0.8764, 0.1264, 0.2241], ["Ge", 0.6236, 0.8736, 0.2241], ["Si", 0.8764, 0.6264, 0.2241], ["Si", 0.9986, 0.2486, 0.1785], ["Ge", 0.2514, 0.0014, 0.1785], ["Si", 0.9986, 0.7486, 0.1785], ["Ge", 0.2514, 0.5014, 0.1785], ["Si", 0.4986, 0.2486, 0.1785], ["Ge", 0.7514, 0.0014, 0.1785], ["Si", 0.4986, 0.7486, 0.1785], ["Ge", 0.7514, 0.5014, 0.1785], ["Si", 0.1236, 0.1264, 0.1339], ["Si", 0.3764, 0.3736, 0.1339], ["Si", 0.1236, 0.6264, 0.1339], ["Si", 0.3764, 0.8736, 0.1339], ["Si", 0.6236, 0.1264, 0.1339], ["Si", 0.8764, 0.3736, 0.1339], ["Si", 0.6236, 0.6264, 0.1339], ["Si", 0.8764, 0.8736, 0.1339], ["Si", 0.9968, 0.0028, 0.094], ["Si", 0.2617, 0.25, 0.0875], ["Si", 0.0062, 0.4976, 0.0889], ["Si", 0.253, 0.7471, 0.0879], ["Si", 0.4958, 0.0048, 0.0894], ["Si", 0.7509, 0.25, 0.0902], ["Si", 0.4988, 0.5001, 0.0888], ["Si", 0.7568, 0.742, 0.0926], ["Ge", 0.1384, 0.38, 0.0413], ["Si", 0.3977, 0.1396, 0.0389], ["Ge", 0.1201, 0.8821, 0.0494], ["Si", 0.3828, 0.6282, 0.0407], ["Ge", 0.6092, 0.3548, 0.045], ["Si", 0.8824, 0.1266, 0.0482], ["Ge", 0.6196, 0.8631, 0.0535], ["Si", 0.8823, 0.6239, 0.0466], ["Si", 0.0564, 0.1997, 0.0108], ["Ge", 0.2195, 0.0433, 0.0066], ["Si", 0.9696, 0.7845, 0.0052], ["Ge", 0.2842, 0.4905, 0.9872], ["Si", 0.4721, 0.2505, 0.971], ["Ge", 0.7511, 0.984, 0.0101], ["Si", 0.5368, 0.7312, 0.9996], ["Ge", 0.7403, 0.4978, 0.0056], ["O", 0.4237, 0.1569, 0.9332], ["O", 0.0287, 0.2156, 0.9604], ["O", 0.9456, 0.0997, 0.8357], ["O", 0.1447, 0.7237, 0.8865], ["O", 0.6014, 0.0812, 0.6314], ["O", 0.7302, 0.1032, 0.5595], ["O", 0.7029, 0.9273, 0.8862], ["Hf", 0.9188, 0.8358, 0.5382], ["Hf", 0.7682, 0.4931, 0.7733], ["O", 0.0211, 0.8992, 0.6916], ["Hf", 0.97, 0.1628, 0.9042], ["O", 0.4552, 0.6687, 0.7665], ["Hf", 0.5402, 0.0448, 0.5653], ["O", 0.2632, 0.5266, 0.7479], ["O", 0.7871, 0.684, 0.5759], ["O", 0.2813, 0.2693, 0.4919], ["Hf", 0.5438, 0.6866, 0.7064], ["O", 0.1242, 0.6168, 0.4622], ["O", 0.0672, 0.3094, 0.7931], ["La", 0.5109, 0.2999, 0.6659], ["Hf", 0.112, 0.1441, 0.8115], ["Hf", 0.8838, 0.5289, 0.5573], ["Hf", 0.2009, 0.7343, 0.558], ["Hf", 0.788, 0.5406, 0.6657], ["O", 0.8085, 0.3127, 0.7681], ["O", 0.8577, 0.9049, 0.5929], ["O", 0.6225, 0.8426, 0.7355], ["O", 0.4679, 0.501, 0.5015], ["O", 0.6119, 0.8685, 0.5758], ["O", 0.6653, 0.1679, 0.7115], ["O", 0.7584, 0.2923, 0.4857], ["O", 0.8221, 0.2378, 0.6346], ["O", 0.8977, 0.0967, 0.7191], ["O", 0.2339, 0.5585, 0.5737], ["Hf", 0.8242, 0.2655, 0.7035], ["La", 0.5832, 0.6631, 0.5439], ["Hf", 0.9685, 0.4096, 0.8357], ["La", 0.5297, 0.8568, 0.8136], ["Hf", 0.589, 0.9976, 0.6984], ["O", 0.019, 0.685, 0.5526], ["O", 0.1579, 0.1009, 0.7451], ["O", 0.9392, 0.5028, 0.4962], ["O", 0.0966, 0.6955, 0.7288], ["O", 0.9203, 0.3366, 0.891], ["O", 0.7865, 0.766, 0.4963], ["Hf", 0.0576, 0.7297, 0.6683], ["Hf", 0.416, 0.4428, 0.7604], ["O", 0.477, 0.0126, 0.8686], ["Hf", 0.0276, 0.6937, 0.8333], ["O", 0.7485, 0.9657, 0.8003], ["O", 0.3971, 0.2717, 0.7369], ["O", 0.97, 0.8466, 0.8024], ["O", 0.608, 0.5014, 0.8979], ["Hf", 0.8613, 0.928, 0.8514], ["La", 0.3434, 0.3715, 0.5486], ["Hf", 0.5433, 0.5522, 0.8423], ["O", 0.3877, 0.3665, 0.9802], ["O", 0.1182, 0.1138, 0.4649], ["O", 0.1491, 0.5563, 0.6606], ["O", 0.1453, 0.1923, 0.8746], ["O", 0.8752, 0.7109, 0.6635], ["O", 0.3514, 0.7246, 0.6861], ["O", 0.0604, 0.7603, 0.9658], ["O", 0.6438, 0.6278, 0.9908], ["La", 0.0908, 0.4492, 0.726], ["O", 0.0248, 0.2736, 0.6804], ["Hf", 0.2704, 0.5906, 0.8706], ["O", 0.3882, 0.7295, 0.5947], ["O", 0.9704, 0.9739, 0.9076], ["O", 0.7129, 0.6167, 0.7271], ["La", 0.6998, 0.7141, 0.9138], ["O", 0.7946, 0.462, 0.9537], ["Hf", 0.7939, 0.0654, 0.6189], ["O", 0.7901, 0.1602, 0.914], ["La", 0.6731, 0.1702, 0.7973], ["Hf", 0.9963, 0.2924, 0.6129], ["Hf", 0.7164, 0.7998, 0.6246], ["O", 0.4766, 0.5051, 0.7017], ["O", 0.657, 0.6912, 0.8326], ["O", 0.1904, 0.7796, 0.6257], ["O", 0.8827, 0.4599, 0.7146], ["O", 0.107, 0.9088, 0.5569], ["O", 0.6228, 0.2318, 0.8652], ["Hf", 0.2731, 0.7198, 0.7543], ["La", 0.8483, 0.864, 0.7398], ["O", 0.6255, 0.6288, 0.4645], ["O", 0.8945, 0.7536, 0.8749], ["O", 0.5401, 0.8416, 0.6586], ["O", 0.6389, 0.638, 0.6452], ["O", 0.647, 0.0299, 0.9712], ["O", 0.8993, 0.3291, 0.5593], ["Hf", 0.7166, 0.2889, 0.5457], ["O", 0.6921, 0.3879, 0.6764], ["O", 0.4934, 0.0004, 0.5037], ["O", 0.2773, 0.759, 0.4995], ["O", 0.7573, 0.939, 0.6682], ["O", 0.3246, 0.8948, 0.7657], ["O", 0.2056, 0.6878, 0.8118], ["O", 0.091, 0.5176, 0.8575], ["O", 0.2045, 0.9527, 0.8657], ["O", 0.5267, 0.7907, 0.953], ["Hf", 0.6145, 0.0855, 0.9106], ["O", 0.3623, 0.004, 0.5883], ["O", 0.2285, 0.9996, 0.9489], ["O", 0.3733, 0.4728, 0.8283], ["O", 0.5357, 0.2391, 0.5605], ["O", 0.6075, 0.2756, 0.9523], ["O", 0.2052, 0.0113, 0.6504], ["O", 0.1615, 0.2396, 0.5865], ["Hf", 0.7285, 0.3546, 0.9035], ["O", 0.9379, 0.5622, 0.7937], ["Hf", 0.3127, 0.0836, 0.8823], ["Hf", 0.1186, 0.8763, 0.9178], ["Hf", 0.312, 0.5853, 0.6341], ["O", 0.2724, 0.5381, 0.9332], ["O", 0.7815, 0.4452, 0.8401], ["Hf", 0.06, 0.0759, 0.6899], ["O", 0.4084, 0.0202, 0.6893], ["O", 0.5249, 0.0461, 0.7652], ["O", 0.7041, 0.4725, 0.5559], ["O", 0.3021, 0.1304, 0.8149], ["O", 0.9476, 0.9582, 0.4914], ["O", 0.6291, 0.1232, 0.4527], ["O", 0.9981, 0.0966, 0.6199], ["O", 0.9224, 0.4792, 0.6215], ["Hf", 0.3485, 0.0753, 0.7528], ["Hf", 0.3584, 0.879, 0.6422], ["O", 0.8516, 0.8636, 0.9882], ["Hf", 0.1712, 0.0536, 0.5897], ["O", 0.4285, 0.6826, 0.8652], ["O", 0.3953, 0.4295, 0.6215], ["O", 0.5902, 0.4473, 0.7865]]}, "structure_after_r2scan": {"lattice_angstrom": [[10.99, 0.0, 0.0], [0.0, 10.99, 0.0], [0.0, 0.0, 30.786]], "sites_fractional": [["Si", 0.0063, 0.0226, 0.4465], ["Si", 0.2174, 0.2193, 0.4479], ["Si", 0.0086, 0.5304, 0.4492], ["Si", 0.2261, 0.7271, 0.4482], ["Si", 0.5174, 0.0305, 0.4503], ["Si", 0.7231, 0.2346, 0.4377], ["Si", 0.5097, 0.5339, 0.4496], ["Si", 0.7311, 0.7332, 0.446], ["Ge", 0.1126, 0.3731, 0.407], ["Si", 0.3686, 0.1249, 0.4044], ["Ge", 0.1173, 0.8741, 0.4052], ["Si", 0.3718, 0.6317, 0.4029], ["Ge", 0.6081, 0.3831, 0.4022], ["Si", 0.8757, 0.1307, 0.3999], ["Ge", 0.6166, 0.877, 0.4055], ["Si", 0.8732, 0.6299, 0.4017], ["Si", 0.9992, 0.2525, 0.3564], ["Ge", 0.2497, 0.9965, 0.358], ["Si", 0.998, 0.751, 0.357], ["Ge", 0.2478, 0.4967, 0.3593], ["Si", 0.4915, 0.248, 0.3575], ["Ge", 0.7491, 0.9981, 0.3576], ["Si", 0.4978, 0.751, 0.3576], ["Ge", 0.7487, 0.5004, 0.3572], ["Si", 0.1236, 0.1264, 0.3124], ["Si", 0.3764, 0.3736, 0.3124], ["Si", 0.1236, 0.6264, 0.3124], ["Si", 0.3764, 0.8736, 0.3124], ["Si", 0.6236, 0.1264, 0.3124], ["Si", 0.8764, 0.3736, 0.3124], ["Si", 0.6236, 0.6264, 0.3124], ["Si", 0.8764, 0.8736, 0.3124], ["Si", 0.9986, 0.0014, 0.2687], ["Si", 0.2514, 0.2486, 0.2687], ["Si", 0.9986, 0.5014, 0.2687], ["Si", 0.2514, 0.7486, 0.2687], ["Si", 0.4986, 0.0014, 0.2687], ["Si", 0.7514, 0.2486, 0.2687], ["Si", 0.4986, 0.5014, 0.2687], ["Si", 0.7514, 0.7486, 0.2687], ["Ge", 0.1236, 0.3736, 0.2241], ["Si", 0.3764, 0.1264, 0.2241], ["Ge", 0.1236, 0.8736, 0.2241], ["Si", 0.3764, 0.6264, 0.2241], ["Ge", 0.6236, 0.3736, 0.2241], ["Si", 0.8764, 0.1264, 0.2241], ["Ge", 0.6236, 0.8736, 0.2241], ["Si", 0.8764, 0.6264, 0.2241], ["Si", 0.9986, 0.2486, 0.1785], ["Ge", 0.2514, 0.0014, 0.1785], ["Si", 0.9986, 0.7486, 0.1785], ["Ge", 0.2514, 0.5014, 0.1785], ["Si", 0.4986, 0.2486, 0.1785], ["Ge", 0.7514, 0.0014, 0.1785], ["Si", 0.4986, 0.7486, 0.1785], ["Ge", 0.7514, 0.5014, 0.1785], ["Si", 0.1236, 0.1264, 0.1339], ["Si", 0.3764, 0.3736, 0.1339], ["Si", 0.1236, 0.6264, 0.1339], ["Si", 0.3764, 0.8736, 0.1339], ["Si", 0.6236, 0.1264, 0.1339], ["Si", 0.8764, 0.3736, 0.1339], ["Si", 0.6236, 0.6264, 0.1339], ["Si", 0.8764, 0.8736, 0.1339], ["Si", 0.9969, 0.0031, 0.094], ["Si", 0.2604, 0.2549, 0.0867], ["Si", 0.0068, 0.4981, 0.0884], ["Si", 0.251, 0.7479, 0.0877], ["Si", 0.4961, 0.0068, 0.0893], ["Si", 0.7519, 0.2462, 0.0901], ["Si", 0.4932, 0.5024, 0.0882], ["Si", 0.7547, 0.745, 0.092], ["Ge", 0.1352, 0.3814, 0.0387], ["Si", 0.3975, 0.1441, 0.0393], ["Ge", 0.1237, 0.8874, 0.049], ["Si", 0.3772, 0.629, 0.0391], ["Ge", 0.6246, 0.3713, 0.0466], ["Si", 0.8817, 0.1247, 0.0475], ["Ge", 0.6204, 0.869, 0.0516], ["Si", 0.889, 0.632, 0.0468], ["Si", 0.0463, 0.2049, 0.009], ["Ge", 0.2139, 0.0568, 0.0073], ["Si", 0.9797, 0.7883, 0.0036], ["Ge", 0.282, 0.4888, 0.9841], ["Si", 0.4772, 0.2508, 0.9699], ["Ge", 0.758, 0.9807, 0.0074], ["Si", 0.5294, 0.7366, 0.0005], ["Ge", 0.7473, 0.5149, 0.0049], ["O", 0.4388, 0.1546, 0.9313], ["O", 0.0048, 0.213, 0.959], ["O", 0.9599, 0.1046, 0.8297], ["O", 0.1332, 0.7319, 0.8821], ["O", 0.5925, 0.1033, 0.6295], ["O", 0.7219, 0.1242, 0.5579], ["O", 0.6755, 0.9073, 0.8805], ["Hf", 0.9076, 0.8502, 0.537], ["Hf", 0.7415, 0.5276, 0.7761], ["O", 0.0103, 0.9225, 0.688], ["Hf", 0.9776, 0.1629, 0.8993], ["O", 0.4414, 0.6837, 0.7627], ["Hf", 0.5321, 0.063, 0.5637], ["O", 0.2561, 0.5413, 0.7387], ["O", 0.7809, 0.705, 0.5733], ["O", 0.2763, 0.2696, 0.4917], ["Hf", 0.5304, 0.7029, 0.7038], ["O", 0.1278, 0.6177, 0.4579], ["O", 0.0611, 0.3337, 0.791], ["La", 0.4968, 0.3142, 0.6626], ["Hf", 0.1116, 0.1691, 0.8064], ["Hf", 0.8759, 0.5468, 0.5553], ["Hf", 0.1941, 0.7564, 0.5555], ["Hf", 0.7717, 0.5552, 0.6639], ["O", 0.7972, 0.337, 0.7717], ["O", 0.8504, 0.9243, 0.5915], ["O", 0.6184, 0.8571, 0.7329], ["O", 0.4586, 0.5142, 0.499], ["O", 0.6055, 0.8876, 0.5741], ["O", 0.6548, 0.1863, 0.712], ["O", 0.7543, 0.2995, 0.4835], ["O", 0.8218, 0.2524, 0.6372], ["O", 0.8927, 0.1195, 0.7181], ["O", 0.2213, 0.5784, 0.5707], ["Hf", 0.8097, 0.2855, 0.7058], ["La", 0.5756, 0.6825, 0.5425], ["Hf", 0.943, 0.4161, 0.8331], ["La", 0.5331, 0.8683, 0.8101], ["Hf", 0.58, 0.0149, 0.6968], ["O", 0.0114, 0.7029, 0.5492], ["O", 0.1512, 0.118, 0.7418], ["O", 0.9426, 0.5101, 0.4954], ["O", 0.0831, 0.7171, 0.7257], ["O", 0.8985, 0.3259, 0.8867], ["O", 0.7774, 0.7744, 0.4941], ["Hf", 0.0419, 0.7517, 0.6655], ["Hf", 0.4032, 0.4531, 0.7559], ["O", 0.4905, 0.0457, 0.8572], ["Hf", 0.0064, 0.7033, 0.8337], ["O", 0.7387, 0.9922, 0.8014], ["O", 0.3868, 0.2828, 0.7335], ["O", 0.9542, 0.8578, 0.8036], ["O", 0.59, 0.5187, 0.8983], ["Hf", 0.8471, 0.9456, 0.8537], ["La", 0.3284, 0.3903, 0.5465], ["Hf", 0.5229, 0.5568, 0.8405], ["O", 0.3873, 0.3654, 0.9748], ["O", 0.1132, 0.1181, 0.4619], ["O", 0.1288, 0.577, 0.6576], ["O", 0.1503, 0.1918, 0.8728], ["O", 0.8601, 0.7291, 0.6613], ["O", 0.3409, 0.7387, 0.6822], ["O", 0.0735, 0.7655, 0.9646], ["O", 0.6421, 0.6383, 0.9926], ["La", 0.0697, 0.4779, 0.7272], ["O", 0.0262, 0.2957, 0.6789], ["Hf", 0.2505, 0.5935, 0.8671], ["O", 0.3739, 0.7503, 0.5911], ["O", 0.9936, 0.9726, 0.9007], ["O", 0.6939, 0.6264, 0.7231], ["La", 0.6935, 0.7173, 0.9167], ["O", 0.7914, 0.4898, 0.9508], ["Hf", 0.7866, 0.0858, 0.6171], ["O", 0.7983, 0.1109, 0.8948], ["La", 0.6416, 0.1991, 0.7979], ["Hf", 0.9883, 0.3143, 0.613], ["Hf", 0.7095, 0.8183, 0.6239], ["O", 0.4731, 0.5162, 0.6998], ["O", 0.6505, 0.6678, 0.815], ["O", 0.1777, 0.7991, 0.6236], ["O", 0.8641, 0.4746, 0.7123], ["O", 0.0993, 0.9285, 0.5538], ["O", 0.6233, 0.2503, 0.8699], ["Hf", 0.2587, 0.7312, 0.7525], ["La", 0.8455, 0.9022, 0.7405], ["O", 0.6197, 0.636, 0.4611], ["O", 0.8732, 0.7629, 0.8744], ["O", 0.5297, 0.861, 0.6567], ["O", 0.6259, 0.6562, 0.6408], ["O", 0.6622, 0.0248, 0.9652], ["O", 0.8851, 0.345, 0.5592], ["Hf", 0.7068, 0.308, 0.543], ["O", 0.68, 0.3995, 0.6699], ["O", 0.4918, 0.0096, 0.5016], ["O", 0.2717, 0.7698, 0.4963], ["O", 0.7479, 0.9619, 0.6662], ["O", 0.3099, 0.9061, 0.761], ["O", 0.1832, 0.6816, 0.807], ["O", 0.0668, 0.5213, 0.8574], ["O", 0.258, 0.9377, 0.8721], ["O", 0.5149, 0.7912, 0.953], ["Hf", 0.6196, 0.0817, 0.9056], ["O", 0.3543, 0.0213, 0.5857], ["O", 0.2242, 0.0201, 0.9503], ["O", 0.3548, 0.4783, 0.8245], ["O", 0.5249, 0.2575, 0.5575], ["O", 0.6162, 0.2852, 0.9557], ["O", 0.1971, 0.0333, 0.6473], ["O", 0.1524, 0.2617, 0.5837], ["Hf", 0.7142, 0.3819, 0.9031], ["O", 0.9202, 0.5744, 0.7923], ["Hf", 0.3216, 0.0953, 0.8789], ["Hf", 0.137, 0.8814, 0.9179], ["Hf", 0.292, 0.603, 0.6321], ["O", 0.2627, 0.5351, 0.9295], ["O", 0.7638, 0.4667, 0.8439], ["Hf", 0.0526, 0.0995, 0.6866], ["O", 0.3999, 0.0401, 0.6859], ["O", 0.5152, 0.0559, 0.7618], ["O", 0.6965, 0.4943, 0.5501], ["O", 0.2975, 0.138, 0.8117], ["O", 0.9364, 0.9653, 0.4875], ["O", 0.6324, 0.1234, 0.4498], ["O", 0.9917, 0.1169, 0.6165], ["O", 0.909, 0.4992, 0.6189], ["Hf", 0.3389, 0.0837, 0.7492], ["Hf", 0.3478, 0.897, 0.6399], ["O", 0.858, 0.8603, 0.9846], ["Hf", 0.1616, 0.0752, 0.5867], ["O", 0.4133, 0.6878, 0.8601], ["O", 0.3767, 0.4467, 0.6198], ["O", 0.5727, 0.443, 0.7861]]}, "definitions": "The barrier for holes is the channel's valence edge less the insulator's, and that for electrons is the insulator's conduction edge less the channel's. By our own rule, the glass's valence edge passes over one filled level for every 20 anions, which in oxides usually puts it 0.2 to 0.7 eV under the highest, and with nitrogen can put it further. Its conduction edge passes over up to as many empty levels that are spread over fewer than ten atoms.", "run_times": ["r²SCAN and HSE06 on the channel's crystal in our DFT code (8 atoms): 120 s on 16 vCPUs (Intel Xeon).", "melt, quench and vibrations of the glass with PET-MAD, 6 runs (87 atoms): 775 to 842 s each on 4 vCPUs (Intel Xeon).", "r²SCAN relaxation of the glass in our DFT code, 6 runs (87 atoms): 113 to 552 s each on 16 vCPUs (AMD EPYC, Intel Xeon).", "levels of the glass in our DFT code, once with HSE06 and twice with dielectric-dependent PBE0, 6 runs (87 atoms): 281 to 565 s each on 16 vCPUs (AMD EPYC).", "melt and quench of the insulator on the channel with PET-MAD, 10 runs (220 atoms): 665 to 1,392 s each on 16 vCPUs (AMD EPYC, Intel Xeon).", "r²SCAN relaxation of the stack in our DFT code, 10 runs (220 atoms): 301 to 466 s each on 16 vCPUs (AMD EPYC, Intel Xeon)."]}